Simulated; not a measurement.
{"formula": "CaMgP2O7", "space_group": "P-1", "property": "band gap under pressure", "method": {"name": "r²SCAN, from cells of slightly less and more volume with the shape and atoms relaxed, at 0 K", "program": "dft", "known_error": "In our tests of r²SCAN on nine mostly stiff crystals without moments, the gap's dE/d ln V was on average 1.0 eV from the measured one and its dE/dP 7 meV per GPa, though a soft crystal's error per GPa can be many times that."}, "notes": ["The remaining notes are on the crystal's structure and ground state.", "The gap in r²SCAN is typically 20 to 30% too narrow, by our tests."], "values": {"gap_slope_with_pressure_meV_per_GPa": 47.3, "gap_slope_with_log_volume_eV": -3.39, "least_direct_gap_slope_with_log_volume_eV": -3.39, "hydrostatic_bulk_modulus_GPa": 71.6}, "structure": {"cell": {"a": 6.437, "b": 6.531, "c": 6.622, "alpha": 66.14, "beta": 87.03, "gamma": 82.52}, "sites": [["Ca", "2i", 0.14, 0.2313, 0.3203], ["Mg", "2i", 0.3512, 0.4017, 0.7251], ["P", "2i", 0.142, 0.7307, 0.2493], ["P", "2i", 0.3709, 0.8615, 0.8276], ["O", "2i", 0.029, 0.3949, 0.7828], ["O", "2i", 0.066, 0.8838, 0.3631], ["O", "2i", 0.2195, 0.8947, 0.0169], ["O", "2i", 0.2716, 0.7066, 0.7534], ["O", "2i", 0.3283, 0.5542, 0.3646], ["O", "2i", 0.3743, 0.1023, 0.6575], ["O", "2i", 0.4158, 0.244, 0.063]], "relaxed_in": "r²SCAN", "starting_structure": "a guess, made by putting other elements into another crystal's structure, and relaxing or resizing it with learned potentials"}, "ground_state": {"method": "r²SCAN", "program": "dft", "energy_above_hull_meV_per_atom": 0, "band_gap_eV": 6.1, "magnetic_order": "none"}, "notes_on_the_results": {"notes": ["With 2% less and more volume (steps of 0.02 in ln V), and the shape and atoms relaxed, the pressure changes by +1.49 and −1.38 GPa, which is a bulk modulus of 71.6 GPa. Each 1% of volume changes a by 0.20%, b by 0.15% and c by 0.69%, and the angles too.", "The r²SCAN gap changes by +66 meV when squeezed and by −69 meV when stretched, so dE/d ln V is −3.39 eV and dE/dP is 47.3 meV per GPa.", "The gap stays direct, so the least direct gap has nearly the same slope."]}, "run_times": {"this_property": ["r²SCAN relaxation in a fixed cell, 11 runs (22 atoms, 180 k-points): from 26 s (2 steps) to 57 s (6 steps) on 16 vCPUs (AMD EPYC), summing to 8.0 min.", "r²SCAN single point with band energies, 3 runs (22 atoms, 48 k-points, bands at 68 k-points): 13 to 21 s each on 16 vCPUs (AMD EPYC), summing to 52 s.", "Together these used 2.4 vCPU-hours."]}}